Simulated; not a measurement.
{"formula": "Ta3SiN4", "space_group": "Pm-3m", "property": "relaxed structure and formation energy", "method": {"name": "r²SCAN", "program": "dft", "known_error": "On compounds other than oxides and halides in our tests, it missed measured formation enthalpies by 0.06 eV per atom and volumes by 1.6% on average. Its competing phases and elements may have used one too. Put on one zero, their energies agreed within 0.13 meV per atom in nine of ten, but about one magnetic run in fifty ended in another state."}, "notes": ["A learned potential took the relaxation's first steps, and DFT finished it. No distortion of lower symmetry was looked for, except any that an order of spins or orbitals brings, so the crystal may be unstable against one.", "The values with spin–orbit coupling rest on a further run, with no atom moved. All the others leave it out.", "The hull is built from a list of measured and predicted phases of these elements, in the same method. Most of those were relaxed by a learned potential and then loosely by DFT, which in a few left the potential's cell as it was.", "In our tests the cohesive energies of 22 transition metals missed by 0.4 eV per atom on average, and a compound carries its elements' errors in proportion.", "The states at the Fermi level are averaged over about 0.1 eV.", "A label such as N1 counts that element's sites, in the structure's order.", "The formation energy is relative to bcc Ta, diamond Si and N₂ molecules.", "Our list of phases has no other structure of this formula, so none was compared."], "values": {"formation_energy_eV_per_atom": -0.532, "energy_above_hull_meV_per_atom": 782, "cohesive_energy_eV_per_atom": 6.49, "band_gap_eV": 0.0, "states_at_fermi_level_per_eV_per_atom": 0.37, "unenhanced_sommerfeld_coefficient_mJ_per_K2_per_mol_of_atoms": 0.86, "density_g_per_cm3": 12.29, "volume_Å3_per_atom": 10.59, "magnetic_order": "none", "formation_energy_with_spin_orbit_eV_per_atom": -0.525, "band_gap_with_spin_orbit_eV": 0.0, "states_at_fermi_level_with_spin_orbit_per_eV_per_atom": 0.36, "dimensions_of_bonding": 3, "is_polar": false, "nearest_neighbours_Å": {"Si–N": 2.2, "Ta–N": 2.2}, "neighbours": {"Ta": "6 N at 2.20 Å, 8 Ta at 3.11 Å and 4 Si at 3.11 Å [TaN₆ octahedron]", "Si": "6 N at 2.20 Å and 12 Ta at 3.11 Å [SiN₆ octahedron]", "N1": "6 Ta at 2.20 Å", "N2": "4 Ta at 2.20 Å and 2 Si at 2.20 Å"}, "lowest_mixture_of_other_formulas": [{"formula": "TaN", "space_group": "P-62m", "share_of_atoms": 0.704, "formation_energy_eV_per_atom": -1.359, "structure_is_from": "the Materials Project"}, {"formula": "Si3N4", "space_group": "P6_3/m", "share_of_atoms": 0.259, "formation_energy_eV_per_atom": -1.283, "structure_is_from": "the Materials Project"}, {"formula": "Ta5Si3", "space_group": "I4/mcm", "share_of_atoms": 0.037, "formation_energy_eV_per_atom": -0.669, "structure_is_from": "the Materials Project"}], "energy_above_that_mixture_meV_per_atom": 782}, "structure": {"cell": {"a": 4.391}, "sites": [["Ta", "3c", 0, 0.5, 0.5], ["Si", "1a", 0, 0, 0], ["N", "1b", 0.5, 0.5, 0.5], ["N", "3d", 0.5, 0, 0]], "relaxed_in": "r²SCAN", "before_relaxation": {"source": "an ordered model of a disordered alloy, made by putting other elements into a structure from the Materials Project or the Crystallography Open Database and relaxing it with the learned potential PET-OMat", "space_group": "Pm-3m", "cell": {"a": 4.41}, "sites": [["Ta", "3c", 0, 0.5, 0.5], ["Si", "1a", 0, 0, 0], ["N", "1b", 0.5, 0.5, 0.5], ["N", "3d", 0.5, 0, 0]]}}, "notes_on_the_results": {"notes": ["No lower state came from starting with parallel spins."]}, "run_times": {"relaxation_and_ground_state": ["The learned potential PET-MAD, first guess at the structure, which DFT may not use (8 atoms): 10 s on 4 vCPUs (Intel Xeon).", "r²SCAN single point, 5 runs (8 atoms): from 5 s (500 k-points, light settings) to 7 s (500 k-points, spin-polarised, light settings) on 4 vCPUs (AMD EPYC), summing to 29 s.", "r²SCAN relaxation (8 atoms, 500 k-points, 6 steps): 8 s on 4 vCPUs (AMD EPYC).", "r²SCAN single point with band energies (8 atoms, 500 k-points, bands at 118 k-points): 7 s on 4 vCPUs (AMD EPYC).", "r²SCAN single point with density of states (8 atoms, 256 k-points, 2,048-point k-mesh for the density of states): 6 s on 4 vCPUs (AMD EPYC).", "r²SCAN+SOC single point with density of states (8 atoms, 256 k-points, 2,048-point k-mesh for the density of states): 7 s on 16 vCPUs (AMD EPYC).", "Together these used 5.9 vCPU-minutes."]}}